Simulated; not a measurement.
{"property": "hyperfine couplings of a paramagnetic defect, as ESR and ENDOR would see them", "host": "hafnon, HfSiO₄", "formula": "HfSiO4", "defect": "B on a site of Si next to La on a site of Hf", "symbol": "B_Si–La_Hf", "charge": -1, "spin_S": "1/2", "method": "Every coupling is calculated by DFT, and not measured, in the plane-wave PAW program VASP 6.6.1 (a patched build), with the tensors as in Szász, Hornos, Marsman and Gali (Phys. Rev. B 88, 075202). Each is under its method's name: the screened hybrid HSE06; DD-PBE0, an unscreened hybrid with a share of 1/ε∞ = 0.269 of exact exchange (with ε∞ from r²SCAN in our DFT code); the meta-GGA r²SCAN; or the GGA PBEsol. With less exact exchange a trapped carrier tends to spread further. The cell has 180 sites, on r²SCAN's lattice from our DFT code, with the Γ point alone, a cutoff of 400 eV and the PAW files B, Hf_sv, La_GW, O and Si_GW. The starting structure and the spin came from an earlier search over sites, shapes and spins, in r²SCAN and HSE06 in our DFT code. HSE06 relaxed it at that spin, aiming at forces under 0.05 eV/Å. Each method was then made self-consistent at that one structure and spin, from HSE06's orbitals. The contact term includes VASP's perturbative term for the core's polarisation at B and O, which VASP finds with a GGA's potential in every method. It leaves out the frozen core's polarisation at Hf, La and Si. No quadrupole coupling is given for La and Hf, as the field gradient there depends too much on the PAW file or on spin–orbit coupling. The calculation is scalar-relativistic, with no spin–orbit coupling, and so has no g shift and no orbital term. It has no vibrations either. Nuclear spins, moments and abundances are from EasySpin's table, after Stone (IAEA INDC(NDS)-0658 and 0650).", "lab_check": "For nuclei other than transition-metal guests' own, the method passed its check against 73 measured couplings of 45 centres: HSE06's median error in a coupling's size was 7%, with 65 within 30%. DD-PBE0's was 7%, r²SCAN's 10% and PBEsol's 19%. HSE06's median error in 16 measured quadrupole couplings' sizes was 8%, and 58 of 71 centres had the point group of their source's model. Signs weren't checked, and many of the measured values were read from abstracts or from others' tables. Another 8 measured centres have no finished calculation.", "known_error": "In tests in HSE06 on a few centres, the largest coupling of the atom with the most spin changed by up to 7% in a cell twice as large (5 centres, in SiC, AlN, Si₃N₄ and HfO₂), by up to 3% with a higher cutoff and finer grids (9 centres), and by under 1% when relaxed further (10). In the first two of those tests, weaker couplings changed by up to 11% and 6%. All of those were at the Γ point. For five more centres in smaller cells of InGaZnO₄, In₂O₃ and ZnO, three of them at a mean-value point, the higher cutoff and finer grids changed none by over 4%. In narrower gaps the spin reaches further, and the errors are larger: for Se⁺ in Si, in PBEsol, 512 sites on a mesh changed the nearest Si's coupling by about 20%, and a weaker one by over a factor of two. Each PAW file was tested on a few small radicals or free ions, against all-electron X2C in PySCF in the same functional, with the coupling's operator by our own code. Each isotope below has VASP's error in a for the worst test with s-like spin, and for the worst with pure p or d spin, whose a comes from polarisation alone, where there was such a test. Those errors are percentages of the all-electron HSE06 value, and a positive one lies on the side away from zero. With p or d spin, much of r²SCAN's and PBEsol's difference from HSE06 in a is this error in the core's treatment, so b and the atoms' spins compare the functionals more fairly. The field gradients weren't tested in that way. Quadrupole couplings of B, Zn, Ga, Ge and In may be somewhat off. Searching 61 defects again, with three times the random moves, found a lower state at 7 of their 183 stable charges (4%).", "definitions": "Couplings are for H = S·A·I, with the state's whole spin S, and include the sign of the isotope's magnetic moment. The isotropic part a is the contact term. The axial part b is half of the dipolar principal value of largest size, so an axial tensor has a + 2b along its axis and a − b across it. At g = 2, 28.0 MHz splits a line by 1 mT. Vzz is the electric field gradient's principal value of largest size, and η is |Vxx − Vyy|/|Vzz|. In the methods other than HSE06, b and Vzz are from the principal values whose axes lie nearest to HSE06's. An atom's spin is the net spin, in electrons, of all the space that is nearer to it than to any other atom, so a vacancy's is shared among its neighbours. The parts by angular momentum are those within its PAW sphere, which misses much of a diffuse orbital and can take in some of a neighbour's. Places are in Å from the defect's middle. They and the axes are in the Cartesian frame of the primitive cell below. A small v is a vacancy.", "structure_in_HSE06": {"in_words": "One B lies on a 4-fold site of Si, with 4 O at 1.46 to 1.48 Å. One La lies on an 8-fold site of Hf, with 8 O at 2.31 to 2.49 Å. Those two atoms are 3.69 Å apart.", "atoms_as_element_x_y_z_spin": ["B 1.66 0.00 0.81 -0.01", "La -1.66 0.00 -0.81 0.02", "O 1.55 -1.14 1.71 0.00", "O 1.55 1.14 1.71 0.00", "O 2.80 0.00 -0.14 0.53", "O 0.78 0.00 -0.38 0.42", "O -1.77 -2.27 -1.21 0.00", "O -1.78 2.27 -1.22 0.00", "O -3.98 -0.01 -0.47 0.01", "O -1.76 1.29 1.25 0.00", "O -1.76 -1.29 1.25 0.00", "O -0.46 0.00 -2.92 0.00", "O -3.02 0.01 -2.89 0.00", "Hf 1.53 0.01 3.57 0.00"]}, "spin_on_all_atoms_by_element": {"HSE06": {"B": -0.01, "Hf": -0.01, "La": 0.02, "O": 1.0, "Si": 0.0}, "DD-PBE0": {"B": -0.01, "Hf": -0.01, "La": 0.01, "O": 1.01, "Si": 0.0}, "r²SCAN": {"B": -0.01, "Hf": -0.01, "La": 0.02, "O": 1.0, "Si": 0.0}, "PBEsol": {"B": -0.01, "Hf": 0.0, "La": 0.02, "O": 0.99, "Si": 0.0}}, "isotopes": {"¹³⁹La": {"I": "7/2", "γ/2π_MHz/T": 6.061, "Q_barn": 0.2, "natural_abundance_percent": 99.91, "tests_on_radicals": {"with pure d spin": "none", "with s-like spin": {"all_electron_a_in_HSE06_MHz": 2920, "VASP's_error_percent": {"HSE06": -8, "r²SCAN": -11, "PBEsol": -17}}, "VASP's_error_in_b_in_HSE06_percent": -2}}, "¹¹B": {"I": "3/2", "γ/2π_MHz/T": 13.663, "Q_barn": 0.04059, "natural_abundance_percent": 80.1, "tests_on_radicals": {"with s-like spin": {"all_electron_a_in_HSE06_MHz": 375, "VASP's_error_percent": {"HSE06": 1, "r²SCAN": 2, "PBEsol": 4}}, "with pure p spin": {"all_electron_a_in_HSE06_MHz": -22.0, "VASP's_error_percent": {"HSE06": 99, "r²SCAN": -81, "PBEsol": 5}}, "VASP's_error_in_b_in_HSE06_percent": 2}}, "¹⁷O": {"I": "5/2", "γ/2π_MHz/T": -5.774, "Q_barn": -0.0256, "natural_abundance_percent": 0.038, "tests_on_radicals": {"with s-like spin": {"all_electron_a_in_HSE06_MHz": -275, "VASP's_error_percent": {"HSE06": 3, "r²SCAN": 15, "PBEsol": 6}}, "with pure p spin": {"all_electron_a_in_HSE06_MHz": -58.8, "VASP's_error_percent": {"HSE06": 5, "r²SCAN": 69, "PBEsol": 19}}, "VASP's_error_in_b_in_HSE06_percent": 2}}, "¹⁷⁷Hf": {"I": "7/2", "γ/2π_MHz/T": 1.728, "Q_barn": 3.37, "natural_abundance_percent": 18.6, "tests_on_radicals": {"with pure d spin": "none", "with s-like spin": {"all_electron_a_in_HSE06_MHz": 511, "VASP's_error_percent": {"HSE06": 10, "r²SCAN": 10, "PBEsol": 12}}, "VASP's_error_in_b_in_HSE06_percent": -7}}, "²⁹Si": {"I": "1/2", "γ/2π_MHz/T": -8.465, "natural_abundance_percent": 4.6832, "tests_on_radicals": {"with s-like spin": {"all_electron_a_in_HSE06_MHz": -416, "VASP's_error_percent": {"HSE06": 1, "r²SCAN": -5, "PBEsol": 2}}, "with pure p spin": {"all_electron_a_in_HSE06_MHz": -145, "VASP's_error_percent": {"HSE06": 3, "r²SCAN": -15, "PBEsol": 8}}, "VASP's_error_in_b_in_HSE06_percent": -1}}}, "about_the_shells": "No symmetry was imposed on the runs. The approximate point group has those of the crystal's operations that keep the nearby atoms within 0.07 Å (0.2 Å in a flexible network, if its bonds match), and the main spins and their couplings within 15%, in HSE06 or on a mesh if one was run. Spins and tensors are averaged over it, since the supercell and its k-point often have less symmetry than the defect. Where they split like nuclei by more than that, the group found is too low. A shell is the nuclei of one element that lie about as far from the defect's middle and whose principal values match within about 5% of the largest, by symmetry or by chance. Its values are their mean, and its place, neighbours and axis are those of one of them. Only the defect's own atoms, those with the most spin and the most strongly coupled are given, and none that lies nearly as close to the defect's image in the next cell. The values are for one frozen structure, whose spin can be gathered on fewer atoms than ESR finds. A real centre that hops or tunnels between like distortions shows their average, and one on another of the host's sites may differ.", "approximate_point_group": "Cs", "shells": [{"nucleus": "¹³⁹La", "count": 1, "role": "the defect's own", "place_Å": "-1.66 0.00 -0.81", "from_the_nearest_atom_with_the_most_spin_Å": 4.51, "neighbours": "8 O at 2.31 to 2.49 Å", "spin_on_each_atom": {"HSE06": 0.016, "DD-PBE0": 0.015, "r²SCAN": 0.017, "PBEsol": 0.02}, "spin_in_its_sphere_in_HSE06": {"s": 0.002, "p": 0.01, "d": 0.002, "f": 0.002}, "isotropic_a_MHz": {"HSE06": 73.4, "DD-PBE0": 74.1, "r²SCAN": 86.8, "PBEsol": 59.7}, "axial_b_MHz": {"HSE06": 26.1, "DD-PBE0": 25.6, "r²SCAN": 29.8, "PBEsol": 33.3}, "principal_values_in_HSE06_MHz": [126, 47.3, 47.3], "axis_of_b_in_HSE06": "0.98 0.00 0.21"}, {"nucleus": "¹¹B", "count": 1, "role": "the defect's own", "place_Å": "1.66 0.00 0.81", "from_the_nearest_atom_with_the_most_spin_Å": 1.48, "neighbours": "4 O at 1.46 to 1.48 Å", "spin_on_each_atom": {"HSE06": -0.014, "DD-PBE0": -0.014, "r²SCAN": -0.014, "PBEsol": -0.008}, "spin_in_its_sphere_in_HSE06": {"s": -0.004, "p": -0.01}, "isotropic_a_MHz": {"HSE06": -20.1, "DD-PBE0": -20.6, "r²SCAN": -20.8, "PBEsol": -14.5}, "core's_part_of_a_in_HSE06_MHz": 1.38, "axial_b_MHz": {"HSE06": -2.97, "DD-PBE0": -2.97, "r²SCAN": -2.81, "PBEsol": -2.83}, "principal_values_in_HSE06_MHz": [-26.0, -18.2, -16.0], "axis_of_b_in_HSE06": "0.00 1.00 0.00", "quadrupole_coupling_eQVzz/h_MHz": {"HSE06": 0.79, "DD-PBE0": 0.8, "r²SCAN": 0.78, "PBEsol": 0.66}, "η_in_HSE06": 0.02}, {"nucleus": "¹⁷O", "count": 1, "role": "the one with the most spin in HSE06", "place_Å": "2.80 0.00 -0.14", "neighbours": "1 B at 1.48 Å and 2 Hf at 2.16 to 2.60 Å", "spin_on_each_atom": {"HSE06": 0.526, "DD-PBE0": 0.53, "r²SCAN": 0.503, "PBEsol": 0.466}, "spin_in_its_sphere_in_HSE06": {"s": 0.012, "p": 0.448}, "isotropic_a_MHz": {"HSE06": -68.1, "DD-PBE0": -69.1, "r²SCAN": -93.7, "PBEsol": -47.1}, "core's_part_of_a_in_HSE06_MHz": 72.7, "axial_b_MHz": {"HSE06": -85.7, "DD-PBE0": -86.5, "r²SCAN": -82.2, "PBEsol": -74.0}, "principal_values_in_HSE06_MHz": [-240, 17.6, 17.5], "axis_of_b_in_HSE06": "0.83 0.00 0.56", "quadrupole_coupling_eQVzz/h_MHz": {"HSE06": 9.3, "DD-PBE0": 9.35, "r²SCAN": 8.75, "PBEsol": 8.25}, "η_in_HSE06": 0.94}, {"nucleus": "¹⁷O", "count": 1, "place_Å": "0.78 0.00 -0.38", "from_the_nearest_atom_with_the_most_spin_Å": 2.03, "neighbours": "1 B at 1.48 Å, 1 Hf at 2.16 Å and 1 La at 2.47 Å", "spin_on_each_atom": {"HSE06": 0.424, "DD-PBE0": 0.425, "r²SCAN": 0.418, "PBEsol": 0.399}, "spin_in_its_sphere_in_HSE06": {"s": 0.008, "p": 0.366}, "isotropic_a_MHz": {"HSE06": -39.0, "DD-PBE0": -39.6, "r²SCAN": -60.5, "PBEsol": -24.9}, "core's_part_of_a_in_HSE06_MHz": 60.3, "axial_b_MHz": {"HSE06": -71.0, "DD-PBE0": -71.3, "r²SCAN": -69.9, "PBEsol": -64.3}, "principal_values_in_HSE06_MHz": [-181, 32.1, 32.0], "axis_of_b_in_HSE06": "0.98 0.00 -0.18", "quadrupole_coupling_eQVzz/h_MHz": {"HSE06": 8.13, "DD-PBE0": 8.14, "r²SCAN": 7.75, "PBEsol": 7.4}, "η_in_HSE06": 0.75}, {"nucleus": "¹⁷⁷Hf", "count": 1, "place_Å": "1.54 0.00 -2.41", "from_the_nearest_atom_with_the_most_spin_Å": 2.6, "neighbours": "8 O at 2.06 to 2.60 Å", "spin_on_each_atom": {"HSE06": -0.011, "DD-PBE0": -0.011, "r²SCAN": -0.008, "PBEsol": -0.004}, "spin_in_its_sphere_in_HSE06": {"s": -0.001, "p": -0.001, "d": -0.009}, "isotropic_a_MHz": {"HSE06": -29.1, "DD-PBE0": -30.2, "r²SCAN": -23.1, "PBEsol": -16.2}, "axial_b_MHz": {"HSE06": -1.89, "DD-PBE0": -1.95, "r²SCAN": -1.58, "PBEsol": -1.39}, "principal_values_in_HSE06_MHz": [-32.9, -28.9, -25.6]}, {"nucleus": "¹⁷⁷Hf", "count": 1, "place_Å": "4.85 -0.01 -0.82", "from_the_nearest_atom_with_the_most_spin_Å": 2.16, "neighbours": "8 O at 2.09 to 2.25 Å", "spin_on_each_atom": {"HSE06": 0.006, "DD-PBE0": 0.006, "r²SCAN": 0.005, "PBEsol": 0.006}, "spin_in_its_sphere_in_HSE06": {"p": 0.002, "d": 0.004}, "isotropic_a_MHz": {"HSE06": 16.7, "DD-PBE0": 17.0, "r²SCAN": 14.6, "PBEsol": 13.1}, "axial_b_MHz": {"HSE06": 3.53, "DD-PBE0": 3.53, "r²SCAN": 3.42, "PBEsol": 3.51}, "principal_values_in_HSE06_MHz": [23.7, 13.2, 13.1], "axis_of_b_in_HSE06": "0.95 0.00 -0.31"}, {"nucleus": "¹⁷O", "count": 2, "place_Å": "4.86 1.20 1.07", "from_the_nearest_atom_with_the_most_spin_Å": 2.67, "neighbours": "1 Si at 1.63 Å and 2 Hf at 2.11 to 2.24 Å", "spin_on_each_atom": {"HSE06": 0.017, "DD-PBE0": 0.016, "r²SCAN": 0.022, "PBEsol": 0.026}, "spin_in_its_sphere_in_HSE06": {"s": 0.001, "p": 0.015}, "isotropic_a_MHz": {"HSE06": -3.43, "DD-PBE0": -3.45, "r²SCAN": -4.59, "PBEsol": -2.76}, "core's_part_of_a_in_HSE06_MHz": 2.52, "axial_b_MHz": {"HSE06": -3.3, "DD-PBE0": -3.21, "r²SCAN": -3.98, "PBEsol": -4.47}, "principal_values_in_HSE06_MHz": [-10.0, -0.21, -0.06], "axis_of_b_in_HSE06": "0.88 0.32 0.34", "quadrupole_coupling_eQVzz/h_MHz": {"HSE06": -2.81, "DD-PBE0": -2.82, "r²SCAN": -2.6, "PBEsol": -2.49}, "η_in_HSE06": 0.93}, {"nucleus": "²⁹Si", "count": 1, "place_Å": "4.83 -0.01 2.15", "from_the_nearest_atom_with_the_most_spin_Å": 3.06, "neighbours": "4 O at 1.62 to 1.63 Å", "spin_on_each_atom": {"HSE06": -0.001, "DD-PBE0": -0.001, "r²SCAN": -0.001, "PBEsol": 0.0}, "isotropic_a_MHz": {"HSE06": 1.25, "DD-PBE0": 1.22, "r²SCAN": 1.61, "PBEsol": 1.74}, "axial_b_MHz": {"HSE06": -0.38, "DD-PBE0": -0.39, "r²SCAN": -0.38, "PBEsol": -0.37}, "principal_values_in_HSE06_MHz": [1.66, 1.61, 0.49], "axis_of_b_in_HSE06": "0.67 0.00 0.74"}], "agreement_between_methods": {"about": "Each is against HSE06. The overlap is 1 − Σ|s − s′|/Σ(|s| + |s′|) over all atoms, and is 1 where their spins are the same. The counts and the mean are over the shells above that have a principal value of 5 MHz or more in HSE06, and the mean is of the changes' sizes, in the principal value whose axis lies nearest to that of HSE06's largest. DD-PBE0 has nearly HSE06's share of exact exchange in this host, so their agreement is little test.", "DD-PBE0": {"overlap_of_the_atoms'_spins": 1.0, "shells_with_the_same_sign_of_a": "7 of 7", "same_strongest_shell": true, "mean_change_in_the_largest_principal_value_percent": 2}, "r²SCAN": {"overlap_of_the_atoms'_spins": 0.97, "shells_with_the_same_sign_of_a": "7 of 7", "same_strongest_shell": true, "mean_change_in_the_largest_principal_value_percent": 13}, "PBEsol": {"overlap_of_the_atoms'_spins": 0.92, "shells_with_the_same_sign_of_a": "7 of 7", "same_strongest_shell": true, "mean_change_in_the_largest_principal_value_percent": 19}}, "host_crystal": {"space_group": "I4_1/amd", "primitive_cell_Å": ["3.2906 3.2906 2.9854", "-3.2906 -3.2906 2.9854", "3.2906 -3.2906 -2.9854"], "supercell_matrix": [[3, 1, 1], [-1, 0, 2], [-2, -3, -2]], "nearest_image_Å": 13.7}, "run_times": ["a rough start in PBEsol or PBEsol+U, an HSE06 relaxation, and the couplings in HSE06 and then in the three other methods, in VASP (180 atoms): 36,347 s on 16 vCPUs (Intel Xeon)."]}